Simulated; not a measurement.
{"formula": "MnMoO4", "space_group": "P2/c", "property": "phonon spectrum", "method": {"name": "harmonic phonons by finite displacements in r²SCAN+U", "program": "The DFT code for the forces and phonopy 4.13 for the dynamical matrices, with our own scripts for the force constants, their interpolation and the sums", "known_error": "In our tests of r²SCAN on magnetic insulators, mostly with a U, the highest optical frequency at Γ, without any longitudinal shift, was typically 1% from the measured one and at worst 35% (17 crystals), and the entropy, which lacks the spins' part, up to 22% too low (4). Those tests had phonopy's usual interpolation, and not this one, which hasn't been tested against measurement. It's least sure for the softest sound waves, which it can make too stiff or too soft, and so for the displacements, above all in layers, chains or molecules."}, "notes": ["The force constants are from frozen waves at 8 distinct wavevectors, on a superlattice that is at least 9 Å across. One further wave was calculated apart, and the interpolation doesn't use it.", "The LO–TO splitting is from Born charges and ε∞ found by perturbation theory with PBEsol+U, on the crystal as relaxed in PBEsol+U, with a U of 3.9 eV on Mn and 4.38 eV on Mo, so the longitudinal modes and the highest frequency are less sure than the rest.", "The optical frequencies at Γ are without the shift of the longitudinal modes.", "On a superlattice under 10 Å across the displacements may be off by 5% or more, since it has few of the long waves on which they rest.", "The sums over the modes are given whether or not the crystal survives to each temperature, and leave out anharmonicity, thermal expansion and the spins' part.", "An instability between the calculated wavevectors could be missed, as could a weak one to a uniform strain.", "The Debye temperature is that of a Debye spectrum with the same mean frequency, and can lie far from the usual one, which rests on the sound waves.", "Wavevectors q are in the reciprocal axes of the conventional cell.", "The remaining notes are on the crystal's structure and ground state.", "In our tests on oxides of divalent Mn or Ni, the gap in r²SCAN with a U was mostly too narrow, by up to 1.8 eV.", "r²SCAN+U can choose the wrong magnetic order, or give one to a crystal that really has none."], "structure": {"cell": {"a": 4.803, "b": 5.765, "c": 4.958, "beta": 90.62}, "sites": [["Mn", "2e", 0, 0.1867, 0.25], ["Mo", "2f", 0.5, 0.6864, 0.25], ["O", "4g", 0.248, 0.1242, 0.6015], ["O", "4g", 0.2874, 0.3966, 0.0542]], "relaxed_in": "r²SCAN+U (U = 1.7 eV on Mn and 2.7 eV on Mo)", "starting_structure": "a calculated one from the Materials Project"}, "values": {"has_imaginary_modes": false, "highest_frequency_cm-1": 859, "optical_frequencies_at_gamma_cm-1": [99, 145, 146, 167, 177, 179, 194, 206, 222, 247, 261, 271, 293, 297, 301, 319, 329, 351, 373, 392, 406, 430, 471, 491, 522, 551, 639, 643, 679, 748, 756, 805, 831], "highest_longitudinal_frequency_at_gamma_cm-1": 857, "frequencies_at_zone_boundary_cm-1": {"q = (0, 1/2, 0)": [23, 74, 91, 131, 134, 157, 170, 170, 172, 193, 209, 216, 261, 267, 268, 278, 295, 309, 342, 349, 361, 378, 386, 410, 415, 478, 493, 527, 562, 648, 682, 727, 738, 750, 823, 840], "q = (1/2, 1/2, 0)": [80, 104, 116, 120, 150, 170, 170, 193, 197, 199, 219, 223, 236, 251, 255, 259, 275, 307, 320, 346, 355, 368, 392, 407, 432, 456, 483, 532, 610, 655, 656, 663, 754, 804, 826, 828], "q = (1/2, 0, 0)": [82, 86, 91, 144, 150, 152, 180, 183, 200, 201, 217, 219, 236, 246, 265, 267, 280, 302, 313, 315, 355, 391, 400, 408, 424, 442, 494, 528, 604, 645, 657, 659, 732, 809, 816, 858], "q = (1/2, 0, 1/2)": [96, 96, 112, 112, 146, 146, 179, 179, 202, 202, 221, 221, 225, 225, 292, 292, 302, 302, 331, 331, 360, 360, 403, 403, 428, 428, 525, 525, 617, 617, 675, 675, 778, 778, 825, 825], "q = (0, 0, 1/2)": [106, 106, 115, 115, 152, 152, 178, 178, 193, 193, 218, 218, 233, 233, 282, 282, 308, 308, 332, 332, 351, 351, 397, 397, 438, 438, 519, 519, 649, 649, 676, 676, 780, 780, 821, 821], "q = (0, 1/2, 1/2)": [106, 106, 127, 127, 157, 157, 174, 174, 209, 209, 211, 211, 237, 237, 280, 280, 301, 301, 330, 330, 365, 365, 402, 402, 441, 441, 511, 511, 631, 631, 674, 674, 760, 760, 832, 832], "q = (1/2, 1/2, 1/2)": [106, 106, 124, 124, 144, 144, 150, 150, 211, 211, 226, 226, 238, 238, 298, 298, 308, 308, 322, 322, 358, 358, 391, 391, 454, 454, 511, 511, 607, 607, 691, 691, 770, 770, 822, 822]}, "dispersion_cm-1": {"(ζ, 0, 0)": {"ζ = 0": [0, 0, 0, 99, 145, 162, 167, 177, 179, 194, 222, 223, 247, 261, 287, 293, 297, 319, 320, 329, 351, 373, 392, 406, 443, 471, 491, 522, 565, 639, 643, 679, 756, 805, 831, 849], "ζ = 1/4*": [41, 63, 101, 104, 140, 153, 177, 186, 188, 203, 207, 224, 238, 263, 279, 284, 291, 298, 309, 331, 354, 382, 395, 408, 434, 454, 493, 525, 583, 642, 651, 672, 742, 812, 818, 855], "ζ = 1/2": [82, 86, 91, 144, 150, 152, 180, 183, 200, 201, 217, 219, 236, 246, 265, 267, 280, 302, 313, 315, 355, 391, 400, 408, 424, 442, 494, 528, 604, 645, 657, 659, 732, 809, 816, 858]}, "(0, ζ, 0)": {"ζ = 0": [0, 0, 0, 99, 145, 146, 167, 179, 194, 200, 206, 222, 247, 261, 271, 293, 301, 302, 319, 329, 365, 373, 392, 422, 430, 491, 501, 522, 551, 643, 679, 721, 748, 756, 831, 838], "ζ = 1/4*": [15, 49, 80, 93, 145, 155, 163, 176, 191, 195, 211, 214, 257, 261, 272, 285, 296, 306, 320, 347, 369, 370, 390, 417, 421, 485, 497, 525, 557, 646, 681, 724, 742, 753, 827, 839], "ζ = 1/2": [23, 74, 91, 131, 134, 157, 170, 170, 172, 193, 209, 216, 261, 267, 268, 278, 295, 309, 342, 349, 361, 378, 386, 410, 415, 478, 493, 527, 562, 648, 682, 727, 738, 750, 823, 840]}, "(0, 0, ζ)": {"ζ = 0": [0, 0, 0, 99, 145, 146, 167, 177, 179, 194, 213, 222, 258, 261, 293, 297, 299, 319, 329, 340, 351, 373, 392, 406, 432, 471, 491, 522, 639, 643, 679, 692, 756, 797, 805, 831], "ζ = 1/4*": [54, 64, 112, 128, 139, 144, 153, 181, 186, 194, 218, 221, 245, 256, 279, 294, 299, 321, 324, 342, 352, 359, 387, 406, 432, 455, 505, 523, 637, 659, 670, 686, 763, 793, 810, 830], "ζ = 1/2": [106, 106, 115, 115, 152, 152, 178, 178, 193, 193, 218, 218, 233, 233, 282, 282, 308, 308, 332, 332, 351, 351, 397, 397, 438, 438, 519, 519, 649, 649, 676, 676, 780, 780, 821, 821]}}, "density_of_states": {"bin_width_cm-1": 50, "percent_of_modes": [0, 4, 10, 12, 12, 9, 10, 8, 6, 3, 4, 1, 4, 5, 2, 3, 6, 0]}, "mean_frequency_cm-1": 373, "mean_frequency_by_element_cm-1": {"Mn": 189, "Mo": 273, "O": 444}, "debye_temperature_of_the_mean_frequency_K": 715, "widest_gap_cm-1": 19, "branch_groups": [{"branches": 28, "range_cm-1": [0, 532], "kinetic_energy_percent": {"O": 60, "Mn": 21, "Mo": 18}}, {"branches": 8, "range_cm-1": [551, 859], "kinetic_energy_percent": {"O": 89, "Mo": 11}}], "zero_point_energy_meV_per_atom": 69.3, "vibrational_free_energy_meV_per_atom": {"50 K": 69, "100 K": 68, "200 K": 59, "298 K": 44, "600 K": -40, "1000 K": -206}, "vibrational_entropy_J_per_K_mol_atoms": {"50 K": 1.0, "100 K": 4.3, "200 K": 12.1, "298 K": 18.8, "600 K": 33.6, "1000 K": 45.7}, "isochoric_heat_capacity_J_per_K_mol_atoms": {"50 K": 2.4, "100 K": 7.6, "200 K": 14.9, "298 K": 18.7, "600 K": 22.9, "1000 K": 24.2}, "isochoric_specific_heat_at_298_K_J_per_g_K": 0.523, "mean_on_site_force_constant_N_per_m": {"Mn": 135, "Mo": 671, "O": 227}, "rms_displacement_along_one_axis_at_298_K_Å": {"Mn": 0.082, "Mo": 0.067, "O": 0.085}, "rms_displacement_along_one_axis_at_0_K_Å": {"Mn": 0.044, "Mo": 0.033, "O": 0.056}, "rms_displacement_by_axis_at_298_K_Å": {"Mn": {"a": 0.079, "b": 0.089, "c": 0.078}, "Mo": {"a": 0.076, "b": 0.066, "c": 0.059}, "O": {"a": 0.085, "b": 0.087, "c": 0.083}}}, "measured": ["Measured on MnMoO4 (C2/m): heat capacity 124.1 J/(mol K), or 20.68 J/(K·mol of atoms) (298 K).", "Measured on MnMoO4 (C2/m): heat capacity 124.1 J/(mol K) (298 K).", "Measured on MnMoO4 (C2/m): highest zone-centre phonon 944 cm⁻¹ (powder, Raman spectroscopy).", "Measured on MnMoO4 (monoclinic, C2/m): standard entropy 136 J/(mol K), or 22.67 J/(K·mol of atoms) (298 K).", "Measured on MnMoO4 (monoclinic, C2/m): standard entropy 136 J/(mol K) (298 K)."], "ground_state": {"method": "r²SCAN+U", "program": "dft", "energy_above_hull_meV_per_atom": 0, "magnetic_order": "antiferromagnetic"}, "notes_on_the_results": {"notes": ["For the interpolation, each force constant, apart from the dipoles' part, which is summed by Ewald's method, is shared among its pair's periodic images, with weights that fall as the seventh power of their distance, and the shares are then adjusted to meet Born and Huang's conditions of rotational invariance and zero stress. That leaves the modes at the superlattice's own wavevectors as they were calculated.", "Calculated apart, the lowest mode is 26 cm⁻¹ at q = (1/8, 0, 1/8), where the interpolation gives 23.", "The zone's boundary is listed only where a wave doubles the cell. The softest mode there has 57% of its kinetic energy on Mo, 27% on Mn and 16% on O.", "The forces are those of its calculated antiferromagnetic order at 0 K.", "The dispersion's lines are in the reciprocal axes of the conventional cell, and run from Γ up to the wave that doubles the primitive cell. A point with * is interpolated, which is least sure for the lowest branches, and can make a real mode imaginary, or an imaginary one real. At ζ = 0 the longitudinal modes have their shift for that direction. On a superlattice under 10 Å across, a low mode with * can be off by half or more, as one was in our test of HfVGe."]}, "run_times": {"this_property": ["r²SCAN+U single point, 96 runs (spin-polarised): from 21 s (24 atoms, 96 k-points) to 9.8 min (192 atoms, 12 k-points) on 16 vCPUs, summing to 3.0 h.", "PBEsol+U single point, 2 runs (24 atoms, spin-polarised): 14 s (36 k-points) and 28 s (144 k-points) on 4 vCPUs (AMD EPYC).", "PBEsol+U relaxation (24 atoms, 36 k-points, spin-polarised, 5 steps): 34 s on 4 vCPUs (Intel Xeon 6975P-C).", "PBEsol+U single point with band energies, 3 runs (24 atoms, 144 k-points, spin-polarised): from 34 s (bands at 20 k-points) to 76 s (bands at 94 k-points) on 4 vCPUs, summing to 3.0 min.", "PBEsol+U DFPT permittivity and Born charges with their ground state (24 atoms, 75 k-points, 144-point k-mesh for the field's response in a reduced basis, spin-polarised): 6.4 min on 16 vCPUs (AMD EPYC).", "phonopy, phonon spectrum and thermal properties from given force constants (12 atoms): 4 s on 4 vCPUs (AMD EPYC).", "phonopy, phonon spectrum and thermal properties from given force constants (12 atoms): 29 s on 1 vCPU (Intel Xeon).", "phonopy, phonon density of states from given force constants (12 atoms): 11 s on 1 vCPU (Intel Xeon).", "phonopy, phonon dispersion from given force constants (12 atoms): 1 s on 1 vCPU (Intel Xeon).", "Together these used 50 vCPU-hours."]}}